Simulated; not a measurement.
{"formula": "Sc6AuZn5", "space_group": "Cmmm", "property": "relaxed structure and formation energy", "method": {"name": "r²SCAN", "program": "dft", "known_error": "On alloys and other crystals with few anions or none in our tests, it missed measured formation enthalpies by 0.05 eV per atom and volumes by 1.5% on average. Its competing phases and elements may have used any of our builds. Put on one zero, their energies agreed within 0.13 meV per atom in nine of ten, but about one magnetic run in fifty ended in another state."}, "notes": ["A learned potential took the relaxation's first steps, and DFT finished it. No distortion of lower symmetry was looked for, except any that an order of spins or orbitals brings, so the crystal may be unstable against one.", "The values with spin–orbit coupling rest on a further run, with no atom moved. All the others leave it out.", "The hull is built from a list of measured and predicted phases of these elements, in the same method. Most of those were relaxed by a learned potential and then loosely by DFT, which in a few left the potential's cell as it was.", "In our tests the cohesive energies of 22 transition metals missed by 0.4 eV per atom on average, and a compound carries its elements' errors in proportion.", "The states at the Fermi level are averaged over about 0.1 eV.", "A label such as Sc1 counts that element's sites, in the structure's order.", "The formation energy is relative to hcp Sc (ferromagnetic in r²SCAN, unlike the real metal; the moments lower that metal by about 40 meV per Sc atom), fcc Au and hcp Zn.", "Our list of phases has no other structure of this formula, so none was compared."], "structure": {"cell": {"a": 4.729, "b": 14.184, "c": 6.654}, "sites": [["Sc", "4k", 0, 0, 0.2508], ["Sc", "8n", 0, 0.3331, 0.2516], ["Au", "2b", 0.5, 0, 0], ["Zn", "2c", 0.5, 0, 0.5], ["Zn", "4i", 0, 0.1712, 0], ["Zn", "4j", 0, 0.1673, 0.5]], "relaxed_in": "r²SCAN", "before_relaxation": {"source": "a calculated one from the Alexandria database", "space_group": "Cmmm", "cell": {"a": 4.75, "b": 14.269, "c": 6.7}, "sites": [["Sc", "4k", 0, 0, 0.2517], ["Sc", "8n", 0, 0.3327, 0.2524], ["Au", "2b", 0.5, 0, 0], ["Zn", "2c", 0.5, 0, 0.5], ["Zn", "4i", 0, 0.1708, 0], ["Zn", "4j", 0, 0.1669, 0.5]]}}, "values": {"formation_energy_eV_per_atom": -0.489, "energy_above_hull_meV_per_atom": 0, "cohesive_energy_eV_per_atom": 3.4, "band_gap_eV": 0.0, "states_at_fermi_level_per_eV_per_atom": 0.67, "unenhanced_sommerfeld_coefficient_mJ_per_K2_per_mol_of_atoms": 1.58, "density_g_per_cm3": 5.9, "volume_Å3_per_atom": 18.6, "magnetic_order": "none", "formation_energy_with_spin_orbit_eV_per_atom": -0.498, "band_gap_with_spin_orbit_eV": 0.0, "states_at_fermi_level_with_spin_orbit_per_eV_per_atom": 0.66, "dimensions_of_bonding": 3, "is_polar": false, "nearest_neighbours_Å": {"Sc–Zn": 2.84, "Sc–Au": 2.89}, "neighbours": {"Sc1": "6 Zn (4 at 2.89 and 2 at 2.95 Å), 2 Au at 2.89 Å and 6 Sc (1 at 3.32, 1 at 3.34 and 4 at 3.35 Å)", "Sc2": "7 Zn at 2.84 to 2.90 Å, 1 Au at 2.90 Å and 6 Sc (1 at 3.31, 2 at 3.34 and 3 at 3.35 Å)", "Au": "8 Sc (4 at 2.89 and 4 at 2.90 Å) and 6 Zn (2 at 3.33 and 4 at 3.39 Å)", "Zn1": "8 Sc at 2.89 Å and 2 Au at 3.33 Å", "Zn2": "8 Sc (2 at 2.84, 4 at 2.90 and 2 at 2.95 Å), 4 Zn (2 at 3.25 and 2 at 3.33 Å) and 2 Au at 3.39 Å", "Zn3": "8 Sc (2 at 2.87 and 6 at 2.89 Å) and 6 Zn (4 at 3.33 and 2 at 3.35 Å)"}, "lowest_mixture_of_other_formulas": [{"formula": "Sc4AuZn3", "space_group": "P4/mmm", "share_of_atoms": 0.667, "formation_energy_eV_per_atom": -0.53, "structure_is_by_analogy": true}, {"formula": "ScZn", "space_group": "Pm-3m", "share_of_atoms": 0.333, "formation_energy_eV_per_atom": -0.407, "structure_is_from": "the Materials Project"}], "energy_above_that_mixture_meV_per_atom": 0}, "notes_on_the_results": {"notes": ["The relaxed crystal is itself among the listed phases, one from Alexandria.", "No lower state came from starting with parallel or opposed spins."]}, "run_times": {"relaxation_and_ground_state": ["The learned potential PET-MAD, first guess at the structure, which DFT may not use (12 atoms): 11 s on 4 vCPUs (Intel Xeon).", "r²SCAN single point, 13 runs: from 8 s (12 atoms, 160 k-points, light settings) to 3.1 min (12 atoms, 144 k-points, spin-polarised, light settings) on 4 vCPUs, summing to 9.8 min.", "r²SCAN relaxation (12 atoms, 162 k-points, 4 steps): 15 s on 4 vCPUs (AMD EPYC 9R45).", "r²SCAN single point with band energies (12 atoms, 192 k-points, bands at 190 k-points): 30 s on 4 vCPUs (AMD EPYC 9R45).", "r²SCAN single point with density of states (12 atoms, 72 k-points, 576-point k-mesh for the density of states): 26 s on 4 vCPUs (Intel Xeon Platinum 8488C).", "r²SCAN+SOC single point with density of states (12 atoms, 72 k-points, 576-point k-mesh for the density of states): 2.1 min on 4 vCPUs (Intel Xeon Platinum 8259CL).", "Together these used 53 vCPU-minutes."]}}